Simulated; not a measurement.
{"formula": "LaNp4O12", "space_group": "P-1", "property": "Mössbauer parameters", "of": {"nucleus": "237Np"}, "method": {"name": "r²SCAN", "program": "dft", "known_error": "In our tests its isomer shifts missed 6 measured ones by 6 mm/s on average, of a range of 92."}, "notes": ["The parameters are for atoms at rest. They are calculated with harder PAW data than usual. Velocities are for the γ ray of 59.54 keV. They are calculated without the U, on the structure and in the magnetic order that r²SCAN+U gave. The coupling is eQVzz, for the ground level's tabulated quadrupole moment Q of +3886 mb (Stone, IAEA, INDC(NDS)-0833, 2021). A site's number counts its element's sites in the structure's order.", "The isomer shift is against NpAl₂, from the density at the nucleus by a straight line that is fitted to the measured shifts of 6 sites. So few sites, of which only one is in a metal, make the known error itself unsure. The one of Np(VI) was missed by 16 mm/s when it was left out of the fit. We haven't compared this nucleus's calculated couplings with measured ones.", "Spin–orbit coupling is left out, which can move the gradients at and beside Np. In our tests it moved some heavy elements' by next to nothing, and Bi's in Bi₂Se₃ by over half.", "The gradients are those of the magnetic state, whose order, uneven filling of the orbitals or slight distortion can give a site a gradient or an asymmetry that the structure's symmetry forbids.", "The remaining notes are on the crystal's structure and ground state.", "The ground state's moments on neptunium are the spins alone, without the orbital moments that spin–orbit coupling brings. The real moments on neptunium, and their order, may be quite different, or they may vanish.", "With spin–orbit coupling a gap in r²SCAN+U is usually too narrow, so it needn't be nearer the real one than the gap without.", "r²SCAN+U can choose the wrong magnetic order, or give one to a crystal that really has none.", "With a U, an order of the f orbitals can distort a crystal far more than it really does."], "caution": "The crystal's structure or ground state is in some doubt; see the notes after the results.", "values": {"sites": {"Np1": {"isomer_shift_mm_per_s": -56, "quadrupole_coupling_mm_per_s": null}, "Np2": {"isomer_shift_mm_per_s": -32, "quadrupole_coupling_mm_per_s": null}, "Np3": {"isomer_shift_mm_per_s": -33, "quadrupole_coupling_mm_per_s": null}, "Np4": {"isomer_shift_mm_per_s": -29, "quadrupole_coupling_mm_per_s": null}}, "mean_isomer_shift_mm_per_s": -37}, "structure": {"cell": {"a": 7.182, "b": 7.217, "c": 7.221, "alpha": 109.7, "beta": 108.47, "gamma": 108.3}, "sites": [["La", "1a", 0, 0, 0], ["Np", "1b", 0, 0, 0.5], ["Np", "1c", 0, 0.5, 0], ["Np", "1d", 0.5, 0, 0], ["Np", "1h", 0.5, 0.5, 0.5], ["O", "2i", 0.0029, 0.7425, 0.3108], ["O", "2i", 0.2075, 0.1834, 0.416], ["O", "2i", 0.2157, 0.4299, 0.1692], ["O", "2i", 0.2405, 0.8144, 0.0466], ["O", "2i", 0.2602, 0.0541, 0.8241], ["O", "2i", 0.4394, 0.6962, 0.6932]], "relaxed_in": "r²SCAN+U (U = 1 eV on Np)", "starting_structure": "a calculated one from the Alexandria database"}, "ground_state": {"method": "r²SCAN+U", "program": "dft", "energy_above_hull_meV_per_atom": 62, "magnetic_order": "antiferromagnetic", "kind_of_order_is_decided_in_this_method": false}, "notes_on_the_results": {"notes": ["At Np1 the calculation gives a quadrupole coupling eQVzz of −96.20 mm/s, from Vzz = −49.2 at 82° to its shortest bond (to O) and η = 0.31, with Vzz in 10²¹ V/m².", "At Np2 the calculation gives a quadrupole coupling eQVzz of −78.10 mm/s, from Vzz = −39.9 at 61° to its shortest bond (to O) and η = 0.27, with Vzz in 10²¹ V/m².", "At Np3 the calculation gives a quadrupole coupling eQVzz of −75.26 mm/s, from Vzz = −38.5 at 53° to its shortest bond (to O) and η = 0.45, with Vzz in 10²¹ V/m².", "At Np4 the calculation gives a quadrupole coupling eQVzz of −90.31 mm/s, from Vzz = −46.2 at 81° to its shortest bond (to O) and η = 0.38, with Vzz in 10²¹ V/m².", "No quadrupole coupling is given as a value, since the f shell may be partly filled, and this calculation can't be relied on for which of its orbitals are filled.", "No hyperfine field is given, since at Np it usually comes mostly from the 5f electrons' orbital moment, which needs spin–orbit coupling.", "The remaining notes are on the crystal's structure and ground state.", "The crystal's relaxation began in space group I4/mmm with 17 atoms in the primitive cell, and didn't keep that symmetry.", "The magnetic order is undecided, since the lowest states are too close to rank with confidence.", "The electrons with a U may settle in several states, and this is the lowest that a search found in this cell.", "The ground state's band edges weren't searched for again with spin–orbit coupling, so its gap with that may be too wide."]}, "run_times": {"this_property": ["r²SCAN single point, 2 runs (34 atoms, spin-polarised): 98 s (16 k-points) and 5.6 min (90 k-points) on 16 vCPUs (Intel Xeon).", "r²SCAN single point with electric field gradients (34 atoms, 90 k-points, spin-polarised, 800 eV cutoff): 30 min on 16 vCPUs (Intel Xeon).", "Together these used 9.8 vCPU-hours."]}}